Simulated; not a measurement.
{"formula": "NaCaCl3", "space_group": "R-3", "property": "spin–orbit splittings at the band edges", "method": {"name": "r²SCAN with spin–orbit coupling", "program": "dft", "known_error": "In our tests on 11 semiconductors with no atom heavier than tellurium, r²SCAN's split-off energies were typically 5% under the measured ones (in Carrier and Wei, arXiv:cond-mat/0403409), while its gaps are usually too narrow, and its spin splittings have had only one test against measurement (Sakano et al., arXiv:1205.3005)."}, "notes": ["The bands, and so the gap, were made self-consistent with spin–orbit coupling, with no atom moved.", "The crystal has an inversion, which with time reversal keeps every level twofold, so no band's spins are split.", "The remaining notes are on the crystal's structure and ground state.", "The gap of a halide in r²SCAN+rVV10 is typically 25 to 35% too narrow, by our tests."], "caution": "Some of these results are doubtful; see the notes after them.", "values": {"r²SCAN_gap_without_the_coupling_eV": 6.37, "r²SCAN_gap_with_the_coupling_eV": 6.35, "valence_top_at": "Γ", "conduction_bottom_at": "Γ", "valence_spin_splitting_meV": 0, "valence_spin_splitting_coefficient_α_eV_Å": 0, "conduction_spin_splitting_meV": 0, "conduction_spin_splitting_coefficient_α_eV_Å": 0}, "structure": {"cell": {"a": 6.941, "c": 18.598}, "sites": [["Na", "6c", 0, 0, 0.1467], ["Ca", "6c", 0, 0, 0.3461], ["Cl", "18f", 0.0094, 0.3092, 0.2509]], "relaxed_in": "r²SCAN+rVV10", "starting_structure": "a calculated one, made by putting other elements into a structure from the Materials Project or the Crystallography Open Database and relaxing it with the learned potential PET-OMat"}, "ground_state": {"method": "r²SCAN+rVV10", "program": "dft", "energy_above_hull_meV_per_atom": 12, "magnetic_order": "none"}, "notes_on_the_results": {"notes": ["Without the coupling, the valence edge at Γ has three levels within 101 meV. With it, the second pair of levels there lies 81 meV lower than the first, and the third 185 meV lower. The closest fit to one threefold level has a split-off energy of 124 meV. That doesn't count as a value, since without the coupling another level lies only 140 meV beyond them, and may be among those pairs.", "Without the coupling, the conduction edge isn't a threefold level that lies clear of the other bands, so it gets no split-off energy."]}, "run_times": {"this_property": ["r²SCAN single point, 2 runs (10 atoms): 4 s (50 k-points) and 10 s (162 k-points) on 4 vCPUs (Intel Xeon).", "r²SCAN single point with band energies, 2 runs (10 atoms, 50 k-points): 4 s (bands at 3 k-points) and 12 s (bands at 40 k-points) on 4 vCPUs (Intel Xeon).", "r²SCAN+SOC single point with band energies (10 atoms, 50 k-points, with a search for the band edges over many further k-points): 9 s on 16 vCPUs (Intel Xeon).", "Together these used 4.4 vCPU-minutes."]}}